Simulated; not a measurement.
{"formula": "CeMo3(BO3)4", "space_group": "R32", "property": "refractive index and optical absorption", "method": {"name": "r²SCAN+U by independent particles, moved to HSE06's gap, without excitons, local fields, phonons or spin–orbit coupling", "program": "dft", "known_error": "We have no test on magnets, and in our tests on 54 other crystals with direct gaps over 1.2 eV, it missed the refractive index measured below the gap by 3% on average."}, "notes": ["In a magnet one shift for all transitions is crude, and those within an ion's own shell, which colour many such crystals, are missing. Its magnetic order, with its orbitals, has less symmetry than the given structure, and so adds to any difference between polarisations. Domains, or warmth, would average that part out. r²SCAN+U misplaces the f levels of Ce, so the transitions from or to them are unreliable.", "Spin–orbit coupling, which is left out, splits a partly filled f shell, and may change the gap and this spectrum markedly.", "The onsets share the error of HSE06's gap. In our one test on a magnet of a 4d or 5d metal HSE06's gap was about 2 eV wider than the measured one, and in 44 magnetic insulators of 3d metals it missed by 0.7 eV on average.", "The remaining notes are on the crystal's structure and ground state.", "The gap in r²SCAN+U may be too narrow, but a U on Mo or W can also open a gap in a crystal that is really a metal.", "r²SCAN+U can choose the wrong magnetic order, or give one to a crystal that really has none."], "caution": "Some of these results are doubtful; see the notes after them.", "structure": {"cell": {"a": 9.854, "c": 8.031}, "sites": [["Ce", "3a", 0, 0, 0], ["Mo", "9d", 0.5525, 0, 0], ["B", "3b", 0, 0, 0.5], ["B", "9e", 0.4448, 0, 0.5], ["O", "9e", 0.5853, 0, 0.5], ["O", "9e", 0.8606, 0, 0.5], ["O", "18f", 0.0229, 0.2141, 0.177]], "relaxed_in": "r²SCAN+U (U = 1 eV on Ce and 2.7 eV on Mo)", "starting_structure": "a calculated one from the Alexandria database"}, "values": {"refractive_index_at_long_wavelengths": 1.84, "electronic_permittivity": 3.38, "refractive_index_at_589_nm": 1.86, "refractive_index_at_589_nm_by_polarisation": {"across c": 1.88, "along c": 1.82}, "birefringence_at_long_wavelengths": 0.061, "birefringence_at_589_nm": 0.064, "abbe_number": 56, "onset_of_direct_absorption_at_1_per_μm_eV": 5.49, "onset_above_band_gap_eV": 1.55, "onset_of_direct_absorption_at_10_per_μm_eV": 6.54, "direct_absorption_at_589_nm_per_μm": 0, "efficiency_of_an_ideal_solar_cell_0.5_μm_thick_by_direct_absorption_percent": 0.0}, "ground_state": {"method": "r²SCAN+U", "program": "dft", "energy_above_hull_meV_per_atom": 27, "magnetic_order": "antiferromagnetic"}, "notes_on_the_results": {"notes": ["Every transition is moved up by 1.91 eV, which makes the least direct gap 3.99 eV, as in HSE06. The band gap in HSE06 is 3.94 eV, and without phonons nothing is absorbed between the two.", "The transition across r²SCAN+U's least direct gap is forbidden or nearly so: its Kane energy 2|p|²/m is under 0.01 eV. No transition at that point up to 3.0 eV higher has a mean Kane energy of 1 eV.", "Direct absorption that is under 1 per μm, but can still matter in a thick piece, begins at the least direct gap of 3.99 eV.", "Some polarisation reaches 1 per μm at 5.11 eV, but from 5.19 to 5.43 eV none does, and only at 5.67 eV do they all. By axis, it is first reached at 5.65 eV across c and 5.43 eV along c. In between, the strongest absorption falls back to 0.06 per μm, at 5.39 eV.", "Up to 11 eV, the mean ε₂, smoothed by 0.1 eV, has peaks of 0.29 at 5.9 eV, 1.3 at 6.9 eV and 4.8 at 10.1 eV.", "A weaker band lies below the main absorption, and the onset at 1 per μm may be either's.", "HSE06 can hold up moments and open a false gap in a compound of a 4d or 5d metal that is really a metal, as many ruthenates and molybdates are.", "The remaining notes are on the crystal's structure and ground state.", "A U works against bonds between atoms of Mo or W, and favours moments in their place. In this crystal, atoms of Mo or W have moments, and their polyhedra share edges or faces. Not all such neighbours really bond. But if these do, their moments, their couplings and the gap may be false, and a form with shorter bonds may be more stable. An oxide may also seem much more stable than it is: of 36 with such moments, the U lowered the energy above the hull in 28, and by over 100 meV per atom in 11."]}, "run_times": {"this_property": ["HSE06 single point with band energies (40 atoms, 18 k-points, bands at 4 k-points, spin-polarised): 31 min on 16 vCPUs (Intel Xeon).", "r²SCAN+U single point with independent-particle optics, 2 runs (40 atoms, 96 k-points, spin-polarised): 4.9 min (1 k-point for the optics, 108 empty bands) and 37 min (158 empty bands, k·p interpolation between the k-points) on 16 vCPUs (Intel Xeon).", "Together these used 19 vCPU-hours."]}}